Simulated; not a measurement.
{"formula": "PdCl3", "space_group": "C2/c", "property": "relaxed structure and formation energy", "method": {"name": "r²SCAN", "program": "dft", "known_error": "On oxides and halides in our tests, it missed measured formation enthalpies by 0.07 eV per atom and volumes by 1% on average. Its competing phases and elements may have used any of our builds. Put on one zero, their energies agreed within 0.13 meV per atom in nine of ten, but about one magnetic run in fifty ended in another state."}, "notes": ["A learned potential took the relaxation's first steps, and DFT finished it. No distortion of lower symmetry was looked for, except any that an order of spins or orbitals brings, so the crystal may be unstable against one.", "The hull is built from a list of measured and predicted phases of these elements, in the same method. Most of those were relaxed by a learned potential and then loosely by DFT, which in a few left the potential's cell as it was.", "In our tests the cohesive energies of 22 transition metals missed by 0.4 eV per atom on average, and a compound carries its elements' errors in proportion.", "A label such as Pd1 counts that element's sites, in the structure's order.", "The formation energy is relative to fcc Pd (ferromagnetic in r²SCAN, unlike the real metal; the moments lower that metal by about 10 meV per Pd atom) and Cl₂ molecules."], "caution": "Some of these results are doubtful; see the notes after them.", "values": {"formation_energy_eV_per_atom": -0.597, "energy_above_hull_meV_per_atom": 0, "cohesive_energy_eV_per_atom": 2.59, "band_gap_eV": 0.74, "gap_is_direct": false, "least_direct_gap_eV": 0.81, "density_g_per_cm3": 3.82, "volume_Å3_per_atom": 23.13, "magnetic_order": "none", "dimensions_of_bonding": 3, "is_polar": false, "nearest_neighbours_Å": {"Pd–Cl": 2.32}, "neighbours": {"Pd1": "6 Cl (2 at 2.32, 2 at 2.33 and 2 at 2.66 Å)", "Pd2": "6 Cl (2 at 2.32, 2 at 2.35 and 2 at 2.45 Å) [PdCl₆ octahedron, angles 84 to 94°]", "Cl1": "2 Pd at 2.32 and 2.45 Å (94° apart)", "Cl2": "2 Pd at 2.32 and 2.66 Å (177° apart)", "Cl3": "2 Pd at 2.33 and 2.35 Å (96° apart)"}, "shortest_distances_of_other_pairs_Å": {"Pd–Pd": 3.48}, "lowest_mixture_of_other_formulas": [{"formula": "PdCl4", "space_group": "Pbca", "share_of_atoms": 0.625, "formation_energy_eV_per_atom": -0.497, "structure_is_by_analogy": true}, {"formula": "PdCl2", "space_group": "R-3", "share_of_atoms": 0.375, "formation_energy_eV_per_atom": -0.67, "structure_is_from": "the Materials Project"}], "energy_above_that_mixture_meV_per_atom": -35}, "structure": {"cell": {"a": 6.195, "b": 10.49, "c": 11.597, "beta": 100.83}, "sites": [["Pd", "4c", 0.25, 0.25, 0], ["Pd", "4e", 0, 0.5854, 0.25], ["Cl", "8f", 0.097, 0.2504, 0.6188], ["Cl", "8f", 0.124, 0.4283, 0.1369], ["Cl", "8f", 0.1561, 0.0924, 0.1237]], "relaxed_in": "r²SCAN", "before_relaxation": {"source": "a guess, made by putting other elements into another crystal's structure, and relaxing or resizing it with learned potentials", "space_group": "C2/c", "cell": {"a": 6.173, "b": 10.509, "c": 11.549, "beta": 101.2}, "sites": [["Pd", "4c", 0.25, 0.25, 0], ["Pd", "4e", 0, 0.5844, 0.25], ["Cl", "8f", 0.0997, 0.2519, 0.6198], ["Cl", "8f", 0.1282, 0.4275, 0.1366], ["Cl", "8f", 0.1533, 0.0923, 0.1225]]}}, "notes_on_the_results": {"notes": ["Through its 6 Cl, each Pd shares edges with 2 Pd, and corners with 2 Pd (Pd–Cl–Pd 177°).", "Another structure of this formula, one from Alexandria in space group P-1, lies 17 meV per atom above the crystal.", "The relaxed crystal is itself among the listed phases, one built by analogy with a form of PtI₃.", "No moments survive from a start with parallel spins.", "The band gap is indirect, from a point near k = (0.09, 0, 0.09) to the zone-boundary point k = (0, 1, 0). The least direct gap lies at the zone-boundary point k = (0, 1, 0). Here k is in the reciprocal axes of the conventional cell.", "In our tests on compounds of Rh, Ir, Pd, Pt or Au with oxygen or a halogen, so narrow a gap in r²SCAN was typically 45 to 65% narrower than HSE06's, which may itself be too wide."]}, "run_times": {"relaxation_and_ground_state": ["The learned potential PET-MAD, first guess at the structure, which DFT may not use (16 atoms): 16 s on 4 vCPUs (AMD EPYC).", "r²SCAN single point (16 atoms, 32 k-points, spin-polarised): 24 s on 4 vCPUs (Intel Xeon).", "r²SCAN single point, 2 runs (16 atoms): 5 s (108 k-points) and 7 s (128 k-points) on 16 vCPUs (AMD EPYC).", "r²SCAN relaxation (16 atoms, 54 k-points, 6 steps): 12 s on 16 vCPUs (Intel Xeon).", "r²SCAN single point with band energies, 2 runs (16 atoms, 75 k-points): 7 s (bands at 46 k-points) and 26 s (bands at 119 k-points) on 16 vCPUs.", "Together these used 18 vCPU-minutes."]}}